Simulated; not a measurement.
{"formula": "TiMnGe", "space_group": "P-62m", "property": "electric field gradients and quadrupole couplings", "method": {"name": "r²SCAN", "program": "dft", "known_error": "In our tests on 74 crystals, none a known magnet or with a U, 83 quadrupole couplings lay typically 10% from the measured ones, but small ones can be far off, and in four salts with nearly degenerate d orbitals Fe's Mössbauer splittings were mostly 1.6 to 3 times too large."}, "notes": ["The gradients are for atoms at rest. Vzz is the tensor's principal value of largest size. A coupling is the size of eQVzz/h, for the isotope's tabulated quadrupole moment Q (Stone, IAEA, INDC(NDS)-0833, 2021). A site's number counts its element's sites in the structure's order.", "The gradients are those of the magnetic state, whose order, uneven filling of the orbitals or slight distortion can give a site a gradient or an asymmetry that the structure's symmetry forbids. Where it makes a site's atoms differ, the largest is given. An NQR line leaves out the hyperfine field of that order, which would split it.", "The remaining notes are on the crystal's structure and ground state.", "r²SCAN can give a metal moments that are too large, or that the real one lacks, and can choose the wrong order.", "r²SCAN's large moments on Mn made several metals' volumes over 5% too large in our tests."], "caution": "Some of these results are doubtful; see the notes after them.", "structure": {"cell": {"a": 6.621, "c": 3.616}, "sites": [["Ti", "3f", 0.4133, 0, 0], ["Mn", "3g", 0.7465, 0, 0.5], ["Ge", "1a", 0, 0, 0], ["Ge", "2d", "1/3", "2/3", 0.5]], "relaxed_in": "r²SCAN", "starting_structure": "a guess, made by putting other elements into another crystal's structure, and relaxing or resizing it with learned potentials"}, "values": {"sites": {"Ti": {"Vzz_1e21_V_per_m2": -1.38, "asymmetry": 0.96, "isotope": "49Ti", "quadrupole_coupling_size_MHz": 8.25, "highest_NQR_line_MHz": 1.59}, "Mn": {"Vzz_1e21_V_per_m2": 1.22, "asymmetry": 0.33, "Vzz_axis": "along c", "isotope": "55Mn", "quadrupole_coupling_size_MHz": 9.76, "highest_NQR_line_MHz": 2.87}, "Ge1": {"Vzz_1e21_V_per_m2": -2.28, "asymmetry": 0.0, "isotope": "73Ge", "quadrupole_coupling_size_MHz": 10.8, "highest_NQR_line_MHz": 1.8}, "Ge2": {"Vzz_1e21_V_per_m2": 0.08, "asymmetry": 0.0, "isotope": "73Ge", "quadrupole_coupling_size_MHz": 0.387, "highest_NQR_line_MHz": 0.065}}}, "ground_state": {"method": "r²SCAN", "program": "dft", "energy_above_hull_meV_per_atom": 0, "magnetic_order": "ferrimagnetic"}, "notes_on_the_results": {"notes": ["By Löwdin's projections, Mn's d orbitals hold 5.69 electrons, and dxy + dx²−y² − (dxz + dyz)/2 − dz² is +0.01, with z along the axis of Vzz. These counts move charge from anions to cations, so they compare only between sites with like neighbours, and to about 0.03 electron. A positive imbalance makes Vzz more positive, but uneven p orbitals, which aren't counted, often outweigh it.", "At Ti, Ge1 and Ge2, a coarser mesh of k-points may change the gradient by up to a quarter, or by 0.04 × 10²¹ V/m² where it is small.", "Where the asymmetry is near 1, Vzz's sign and axis say little.", "The remaining notes are on the crystal's structure and ground state.", "Learned potentials relaxed some other structures of this formula and put them higher, and DFT didn't calculate them, so one may still be lower."]}, "run_times": {"this_property": ["r²SCAN single point with electric field gradients, 2 runs (9 atoms, spin-polarised): 54 s (1,800 k-points) and 97 s (3,381 k-points) on 16 vCPUs (AMD EPYC).", "r²SCAN single point (9 atoms, 896 k-points, spin-polarised): 2.3 min on 4 vCPUs (AMD EPYC).", "Together these used 50 vCPU-minutes."]}}